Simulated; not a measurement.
{"formula": "Cr7(PO4)6", "space_group": "P-1", "property": "surface energy and band edges", "of": {"face": "(0 1 0)", "termination": "O (out of CrO3), with CrO2 (out of CrO3) at 0.53 Å and P at 0.92 Å beneath it as cut"}, "method": {"name": "r²SCAN+U (U = 1 eV on Cr) on a slab, with HSE06 for the band edges that are marked so", "program": "dft", "known_error": "Magnets with a gap are untested, and on ten faces of other crystals ionisation energies were on average 0.8 eV too low in r²SCAN and 0.4 eV off in HSE06, and up to 1.7 and 1.1 too low. No slab in those tests had a U."}, "notes": ["The slab was started in the crystal's magnetic order, and no other was tried at the face.", "The band edges are the crystal's own, and leave out the face's states in the gap.", "The moments are sizes, for each element's outermost atoms, however deep those lie. Each is within a sphere whose radius is about 0.4 of its atom's shortest bond, so a change in that bond at the face changes the value by that alone.", "The cut isn't flat, but goes round some atoms.", "The cut breaks 14.4 Cr–O (2.01 to 2.29 Å) bonds per nm², for the two new faces together.", "In the slab's middle, the orbitals that have a U started from the crystal's own filling. Near its faces they went on from a thinner slab's, which had started from that too. The free atoms were slightly shaken. The outer ions' other fillings weren't searched, and one may lie lower.", "The slab is bare and stoichiometric. A learned potential (PET-OMat) chose its cut and starting positions, from which r²SCAN+U relaxed it, with its middle held. A reconstruction may have been missed.", "The remaining notes are on the crystal's structure and ground state.", "In our tests on oxides, the gap in r²SCAN with a U missed measured ones by 0.5 eV on average, and was about as often too wide as too narrow.", "r²SCAN+U can choose the wrong magnetic order, or give one to a crystal that really has none."], "caution": "Some of these results are doubtful; see the notes after them.", "values": {"surface_energy_J_per_m2": 0.93, "ionisation_energy_eV": 4.72, "electron_affinity_eV": 4.06, "ionisation_energy_hse06_eV": 5.61, "electron_affinity_hse06_eV": 3.45, "gap_at_face_eV": 0.16, "empty_surface_states_below_conduction_bottom_eV": 0.5, "tensile_surface_stress_averaged_over_directions_N_per_m": 0.8, "outer_atoms_move_out_from_slab_middle_A": {"O": -0.12}, "moment_within_spheres_of_topmost_atoms_μB": {"Cr": 2.29}, "their_moment_within_spheres_in_the_crystal_μB": {"Cr": 2.36}}, "structure": {"cell": {"a": 6.26, "b": 8.012, "c": 9.352, "alpha": 107.48, "beta": 107.96, "gamma": 100.75}, "sites": [["Cr", "1a", 0, 0, 0], ["Cr", "2i", 0.0472, 0.7094, 0.5259], ["Cr", "2i", 0.3024, 0.8322, 0.3209], ["Cr", "2i", 0.3781, 0.462, 0.1071], ["P", "2i", 0.0985, 0.5995, 0.8355], ["P", "2i", 0.2214, 0.1467, 0.7585], ["P", "2i", 0.3947, 0.243, 0.3627], ["O", "2i", 0.0052, 0.1788, 0.6427], ["O", "2i", 0.0785, 0.5487, 0.6561], ["O", "2i", 0.1151, 0.5275, 0.1596], ["O", "2i", 0.1272, 0.7975, 0.9168], ["O", "2i", 0.2039, 0.9466, 0.7014], ["O", "2i", 0.2198, 0.2126, 0.9312], ["O", "2i", 0.2515, 0.3008, 0.462], ["O", "2i", 0.2752, 0.0399, 0.241], ["O", "2i", 0.3193, 0.5474, 0.9215], ["O", "2i", 0.3609, 0.7341, 0.5084], ["O", "2i", 0.4371, 0.3613, 0.2692], ["O", "2i", 0.451, 0.2596, 0.7563]], "relaxed_in": "r²SCAN+U (U = 1 eV on Cr)", "starting_structure": "a calculated one from the Materials Project", "slab": {"atoms": 222, "thickness_A": 21.8, "surface_cell": {"a": 6.26, "b": 17.8, "gamma": 91.6}}}, "ground_state": {"method": "r²SCAN+U", "program": "dft", "energy_above_hull_meV_per_atom": 9, "magnetic_order": "antiferromagnetic"}, "notes_on_the_results": {"notes": ["In HSE06 the crystal and the slab may have their open shells in different states, so its band edges are less sure."]}, "run_times": {"this_property": ["The learned potential PET-OMat, first guess at the structure, which DFT may not use (74 atoms): 15 s on 4 vCPUs (Intel Xeon).", "The learned potential PET-OMat, screening and relaxations of candidate slabs, 5 runs: from 12 s (at most 96 atoms) to 18 min (at most 200 atoms, 7 faces) on 16 vCPUs (AMD EPYC), summing to 31 min.", "r²SCAN+U relaxation in a fixed cell, 6 runs (spin-polarised): from 5.1 min (74 atoms, 45 k-points, 6 steps) to 15 min (148 atoms, 8 k-points, cell with vacuum, 7 steps) on 16 vCPUs (AMD EPYC), summing to 52 min.", "r²SCAN+U relaxation in a fixed cell (222 atoms, 8 k-points, spin-polarised, cell with vacuum, 7 steps): 17 min on 32 vCPUs (AMD EPYC).", "r²SCAN+U single point, 8 runs (spin-polarised): from 86 s (74 atoms, 45 k-points) to 12 min (222 atoms, 10 k-points, cell with vacuum) on 16 vCPUs, summing to 34 min.", "r²SCAN+U single point with band energies, 3 runs (spin-polarised): from 37 s (74 atoms, 12 k-points, bands at 1 k-point) to 25 min (222 atoms, 10 k-points, bands at 17 k-points, cell with vacuum) on 16 vCPUs (AMD EPYC), summing to 27 min.", "HSE06 single point with band energies (74 atoms, 6 k-points, bands at 2 k-points, spin-polarised): 1.7 min on 32 vCPUs (AMD EPYC).", "HSE06 single point (148 atoms, 3 k-points, spin-polarised, cell with vacuum): 5.8 h on 32 vCPUs (Intel Xeon).", "Together these used 234 vCPU-hours.", "These runs were for 3 cuts of its faces together."]}}